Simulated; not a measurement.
{"step": "CH2CHCH* → CHCHCH* + H*", "face": "Cu(111)", "about": "Part of a network of reactions for the thermal atomic layer deposition of Cu on itself. The slab was cut from the crystal at rev-vdW-DF2's lattice (a = 3.608 Å), and is 6.2 Å thick, with its lowest 50% of atoms held. In rev-vdW-DF2's tests of this slab with Cl, CO and an adatom, a finer k-mesh than the energies' moved an energy of adsorption by up to 0.02 eV (1.4%), a wider cell (where the site was the same) by 0.03 eV (2.2%), and more held layers by 0.04 eV (3.0%), where the percentages are of those energies' mean size.", "method": "Plane-wave PAW DFT in our DFT code. rev-vdW-DF2 made the structures and vibrations, from starts that learned potentials proposed, and r²SCAN+rVV10, optB88-vdW and RPBE are single points on those structures. optB88-vdW is close kin to rev-vdW-DF2, so their agreement shows little, and RPBE has no dispersion, so it binds large fragments too weakly. A star marks what is adsorbed. Each fragment is alone in its cell on a clean face, where a film that grows is crowded and rough. Energies are electronic, with no zero-point energy unless they say so. The slab is Cu64, with its lowest 32 atoms held, in a cell of 0.90 nm² by 22.5 Å, with a dipole correction. Its k-mesh is 2×2 shifted for structures and 4×4 shifted for energies, which are extrapolated from a Gaussian smearing of 0.2 eV. Each energy had a search for lower electronic states. rev-vdW-DF2's also tested for a magnet, and the other methods have spin only where it found one. Wavenumbers are with the slab held still, so by the reduced mass the stretch of a bond to one of its atoms is too low, by up to about half where that atom is much the lighter. Reactants and products are each at their lowest found, and apart, from runs that aren't among those timed here. Atoms count as bonded within 1.22 times the sum of their covalent radii plus 0.1 Å, and hollows of different stacking aren't told apart.", "search": "The learned potential PET-MAD began 18 scans and 40 guesses with the bonds half made, and refined the lowest, which it also tried at 24 other places. Another learned potential climbed from 32 copies of the lowest tops. DFT tried 2 of the lowest paths, and a lower one may exist. Moves between sites and conformers are taken to be faster than the step. One calculator jumped between all these structures, which is the likely cause of any warning on its trajectory's energy.", "known_errors": ["Against 15 barriers of small molecules on Ru, Rh, Ir and NiAl, derived from measurements (three are those of functionals that match molecular beams, one of them RPBE), the mean absolute error was 0.41 eV (46% of the mean size) in rev-vdW-DF2, 0.50 (55%) in r²SCAN+rVV10, 0.35 (39%) in optB88-vdW and 0.16 (18%) in RPBE. On average rev-vdW-DF2 put the 7 from the gas 0.56 eV (77%) too low, the 5 splittings on the surface 0.29 eV (31%) too low and the 3 recombinations 0.28 eV (22%) too high. In rev-vdW-DF2, 29 differences between them of over 0.2 eV (0.87 on average) were 58% off, and 86% had the right sign. So rev-vdW-DF2 missed our pass mark (0.2 eV and 25%, with differences under 50% off and 85% right in sign). RPBE met it. Trends between faces are barely tested. No measured case had a halogen, a precursor or a large ligand, or was on Mo or a silicide.", "A random 162 steps were searched again on PET-MAD alone, about three times as hard and from another seed. In rev-vdW-DF2 its top was over 0.1 eV lower (about 14% of a typical barrier) in 24, and that much higher in 11. Only 10 of the lower ones were converged saddles that lead to the products, and those were at most 0.5 eV lower.", "As a test of the program alone, VASP made r²SCAN+rVV10 single points on the same structures for 1099 steps of smaller fragments without spin. Its barriers differed from our DFT code's by a mean 0.004 eV (0.6% of their mean size), and by at most 0.03."], "outcome": "The top is a saddle that was converged on DFT's forces, with a negative curvature along its mode. DFT relaxations from its two sides gave the structures before and after it. Those could stop at 0.05 eV/Å, so either may be a shelf and no true minimum.", "top_above_the_reactants_eV": {"rev-vdW-DF2": 1.05, "r²SCAN+rVV10": 1.02, "optB88-vdW": 1.1, "RPBE": 1.13, "range": "0.11 eV, 10% of their mean size (0.08 eV without RPBE)"}, "reaction_energy_eV": {"rev-vdW-DF2": 0.44, "r²SCAN+rVV10": 0.32, "optB88-vdW": 0.48, "RPBE": 0.51, "range": "0.19 eV, 43% of their mean size (0.16 eV without RPBE)", "signs": "agree"}, "rates": {"about": "By transition-state theory, at kT/h over the highest in free energy of the top and the two sides, with no tunnelling, diffusion or count of equivalent paths. Where two fragments meet, a constant is per site, and is to be multiplied by both coverages. The adsorbate's atoms vibrate harmonically on a rigid slab, with imaginary modes and those under 50 cm⁻¹ raised to that, which understates the entropy of what is loosely bound.", "°C": [200, 300, 400], "forward": {"rev-vdW-DF2_zero_point_change_to_the_top_eV": -0.16, "rev-vdW-DF2_prefactor_over_the_top_at_300_°C_per_s": "7.6e+12", "log10_rate_constant_per_s": {"rev-vdW-DF2": [3.4, 5.1, 6.3], "r²SCAN+rVV10": [3.6, 5.3, 6.5], "optB88-vdW": [2.8, 4.6, 5.9], "RPBE": [2.5, 4.4, 5.7], "range": [1.1, 0.9, 0.8], "range_without_RPBE": [0.8, 0.7, 0.6]}}, "backward": {"rev-vdW-DF2_zero_point_change_to_the_top_eV": -0.04, "rev-vdW-DF2_prefactor_over_the_top_at_300_°C_per_s": "1.7e+13", "log10_rate_constant_per_s": {"rev-vdW-DF2": [7.1, 8.2, 9.0], "r²SCAN+rVV10": [6.1, 7.4, 8.3], "optB88-vdW": [6.9, 8.1, 8.9], "RPBE": [7.0, 8.1, 8.9], "range": [1.0, 0.8, 0.7], "range_without_RPBE": [1.0, 0.8, 0.7]}}}, "in_rev-vdW-DF2": {"apart": {"CH2CHCH*": "C to 3 Cu; C to 1 Cu (×2)", "CHCHCH*": "C to 3 Cu (×2); C to 1 Cu", "H*": "H to 3 Cu"}, "along_the_path": {"before": {"eV_against_the_top_on_the_structures_mesh": -1.11, "parting_C5–H6_Å": 1.11, "bonded": "C to 3 Cu; C to 1 Cu (×2)"}, "top": {"eV_against_the_top_on_the_structures_mesh": 0.0, "parting_C5–H6_Å": 1.83, "bonded": "C to 3 Cu (×2); C to 1 Cu; H to 1 Cu"}, "after": {"eV_against_the_top_on_the_structures_mesh": -0.52, "parting_C5–H6_Å": 3.02, "bonded": "C to 3 Cu (×2); C to 1 Cu; H to 3 Cu"}}, "at_the_top": {"bonds_to_the_slab_Å": {"C1–Cu(s)": [1.98, 2.17, 2.21], "C3–Cu(s)": [2.18], "C5–Cu(s)": [1.97, 2.27, 2.32], "H6–Cu(s)": [1.55]}, "own_bonds_Å": {"C1–H2": 1.1, "C1–C3": 1.41, "C3–H4": 1.1, "C3–C5": 1.42, "C5–H7": 1.1}, "bader_charge_e": -0.78, "bader_charges_e": {"C1": -0.41, "H2": 0.03, "C3": -0.06, "H4": 0.04, "C5": -0.35, "H6": -0.08, "H7": 0.05}, "work_function_eV": {"clean": 5.02, "with_it": 4.5}, "d_band_centre_of_the_bonded_atoms_when_clean_eV": -2.44, "largest_move_of_a_slab_atom_Å": 0.15, "wavenumbers_cm-1": "973i 120 167 201 320 358 418 449 617 701 728 893 1014 1065 1174 1228 1344 1637 2930 2979 3003", "structure_Å": "C1 0.00 0.00 1.55; H2 -0.12 -0.90 2.17; C3 0.83 0.97 2.14; H4 1.35 0.72 3.09; C5 1.08 2.27 1.61; H6 -0.64 2.82 1.31; H7 1.58 2.97 2.29; Cu(s) -1.17 0.60 0.07; Cu(s) 0.20 -1.54 0.03; Cu(s) 1.56 0.62 0.11; Cu(s) 0.17 2.95 0.00; Cu(s) 2.71 2.87 0.07"}}, "run_times": ["a search for a fragment's poses with the learned potential PET-MAD (71 atoms): 728 s on 16 vCPUs (Intel Xeon).", "a search for a step's saddles with the learned potential PET-MAD (71 atoms): 414 s on 16 vCPUs (AMD EPYC).", "rev-vdW-DF2 search for a saddle and its ends in our DFT code, with the learned potential PET-MAD choosing the steps (71 atoms): 912 s on 16 vCPUs (Intel Xeon).", "rev-vdW-DF2 relaxation of a slab in our DFT code (64 atoms): 33 s on 16 vCPUs (AMD EPYC).", "rev-vdW-DF2 single point on a slab in our DFT code, with a search for lower electronic states, 3 runs (64 to 71 atoms): 61 to 339 s each on 16 vCPUs (AMD EPYC, Intel Xeon).", "r²SCAN+rVV10 single point on a slab in our DFT code, with a search for lower electronic states, 2 runs (64 to 71 atoms): 156 to 239 s each on 16 vCPUs (AMD EPYC, Intel Xeon).", "optB88-vdW single point on a slab in our DFT code, with a search for lower electronic states, 2 runs (64 to 71 atoms): 51 to 128 s each on 16 vCPUs (AMD EPYC, Intel Xeon).", "RPBE single point on a slab in our DFT code, with a search for lower electronic states, 2 runs (64 to 71 atoms): 42 to 81 s each on 16 vCPUs (AMD EPYC, Intel Xeon).", "searches for saddles and their ends with a learned potential, and not DFT (71 atoms): 18 s on one shared H100.", "rev-vdW-DF2 force constants of an adsorbate by finite differences in our DFT code, 2 runs (71 atoms): 314 to 342 s each on 16 vCPUs (AMD EPYC)."]}